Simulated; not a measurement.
{"formula": "Nb2RuB2", "space_group": "Immm", "property": "orbital make-up of the electronic states", "method": {"name": "r²SCAN, with Löwdin's projections of the states", "program": "our DFT code", "known_error": "In our tests on 61 crystals, our DFT code and VASP agreed within 0.05 eV on a centre and 1 point on a share nine times in ten, but another choice of orbitals often changes a share by 10 to 60% of itself, and typically moves a centre by 0.1 eV, or by 0.3 for an early metal's d and 0.7 for a metal's p."}, "notes": ["Our DFT code projects the states on free atoms' orbitals, made orthogonal by Löwdin's method, and our own script averages over energy, so counts and shares are approximate.", "A shell's centre is the mean energy of the middle 80% of its filled states, over all its element's atoms, and its marks are the means around their 10% and 90% points. Its count includes its share of the bonds, so a formally empty shell has one too.", "Energies are from the Fermi level, and states are counted down to −12 eV, or −17 for Nb 4d and B 2p. A shell may have gaps between its marks, so its centre is a mean and needn't be a level. Weight in a distant band can pull a mark far out, and the centre too.", "Densities of states are of both spins, and are converged to about 5%, except beside narrow peaks and in dips. Those at the Fermi level are averaged over about 0.1 eV, so beside a steep edge they take in its tail.", "The rest of the states lies in shells that aren't named, such as most elements' outer s, or in no orbital, as between the atoms. Most metals' empty p shells aren't projected on, so their neighbours' counts and shares take in part of that weight."], "caution": "The crystal's structure or ground state is in some doubt; see the notes after the results.", "structure": {"cell": {"a": 3.22, "b": 4.883, "c": 7.588}, "sites": [["Nb", "4i", 0, 0, 0.2938], ["Ru", "2b", 0, 0.5, 0.5], ["B", "4g", 0, 0.3168, 0]], "relaxed_in": "r²SCAN", "starting_structure": "a calculated one from the Alexandria database"}, "values": {"filled_shells": {"Nb 4d": {"electrons_per_atom": 4.1, "centre_eV": -2.84, "lower_mark_eV": -6.6, "upper_mark_eV": -0.5}, "Ru 4d": {"electrons_per_atom": 7.1, "centre_eV": -3.38, "lower_mark_eV": -5.8, "upper_mark_eV": -0.8}, "B 2p": {"electrons_per_atom": 2.5, "centre_eV": -4.09, "lower_mark_eV": -7.3, "upper_mark_eV": -1.4}}, "states_at_the_fermi_level_per_eV_per_atom": 0.49, "mean_states_per_eV_per_atom_in_ranges_from_the_fermi_level": {"−1.5 to 0 eV": 0.55, "−0.3 to 0 eV": 0.58, "0 to 0.3 eV": 0.49, "0 to 1.5 eV": 0.46}, "shares_at_the_fermi_level_percent": {"Nb 4d": 53, "Ru 4d": 30, "B 2p": 10, "the rest": 7}, "states_at_the_fermi_level_per_eV_per_atom_of_its_element": {"Nb 4d": 0.66, "Ru 4d": 0.75, "B 2p": 0.12}}, "ground_state": {"method": "r²SCAN", "program": "our DFT code", "energy_above_hull_meV_per_atom": 76, "magnetic_order": "ferromagnetic", "kind_of_order_is_decided_in_this_method": false}, "notes_on_the_results": {"notes": ["Within 1.5 eV of the Fermi level the density of states, per eV and atom and averaged over about 0.1 eV, is highest (0.73) at −0.40 eV. Within 1.5 eV of the Fermi level it is lowest (0.35) at +0.85 eV.", "The remaining notes are on the crystal's structure and ground state.", "The magnetic order is undecided, since the lowest states are too close to rank with confidence. DFT often gives a metal weak moments that the real one lacks, so this one's may not be real."]}, "run_times": {"this_property": ["Our DFT code, r²SCAN single point with density of states (5 atoms, 13×13×13 k-mesh, 24×24×24 k-mesh for the density of states, spin-polarised): 67 s on 16 vCPUs (Intel Xeon)."]}}